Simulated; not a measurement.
{"formula": "ScTaVO6", "space_group": "P4_2nm", "property": "band gap and magnetic moments under pressure", "method": {"name": "r²SCAN+U (U = 1 eV on V), from cells of slightly less and more volume with the shape and atoms relaxed, at 0 K", "program": "dft", "known_error": "In our tests of r²SCAN on nine mostly stiff crystals without moments, the gap's dE/d ln V was on average 1.0 eV from the measured one and its dE/dP 7 meV per GPa, though a soft crystal's error per GPa can be many times that, and those tests say nothing of a magnet's slopes."}, "notes": ["The slopes leave out spin–orbit coupling, which can change them.", "The remaining notes are on the crystal's structure and ground state.", "r²SCAN+U can choose the wrong magnetic order, or give one to a crystal that really has none.", "A U can give moments to a compound with one d electron that really has none, as it does the metal SrVO₃, and VO₂, whose ions really pair."], "caution": "Some of these results are doubtful; see the notes after them.", "values": {"gap_slope_with_pressure_meV_per_GPa": -2.4, "gap_slope_with_log_volume_eV": 0.54, "least_direct_gap_slope_with_log_volume_eV": 0.58, "log_moment_slope_with_log_volume": 0.51, "hydrostatic_bulk_modulus_GPa": 229}, "structure": {"cell": {"a": 4.66, "c": 9.236}, "sites": [["Sc", "2a", 0, 0, 0], ["Ta", "2a", 0, 0, 0.3382], ["V", "2a", 0, 0, 0.6698], ["O", "4c", 0.1871, 0.1871, 0.5052], ["O", "4c", 0.201, 0.201, 0.8274], ["O", "4c", 0.2107, 0.2107, 0.1803]], "relaxed_in": "r²SCAN+U (U = 1 eV on V)", "starting_structure": "a calculated one from the Alexandria database"}, "ground_state": {"method": "r²SCAN+U", "program": "dft", "energy_above_hull_meV_per_atom": 50, "band_gap_eV": 1.21, "band_gap_with_spin_orbit_eV": 1.21, "magnetic_order": "ferromagnetic"}, "notes_on_the_results": {"notes": ["With 2% less and more volume (steps of 0.02 in ln V), and the shape and atoms relaxed, in the same magnetic order, the pressure changes by +4.78 and −4.37 GPa, which is a bulk modulus of 229 GPa. Each 1% of volume changes a by 0.38% and c by 0.25%.", "The r²SCAN+U gap changes by −12 meV when squeezed and by +10 meV when stretched, so dE/d ln V is 0.54 eV and dE/dP is −2.4 meV per GPa.", "The least direct gap changes by −13 meV when squeezed and by +10 meV when stretched, so its dE/d ln V is 0.58 eV and its dE/dP is −2.5 meV per GPa.", "The integral of the spin density's size, which is 0.14 μB per atom, changes by −0.97% when squeezed and by +1.06% when stretched, so d ln m/d ln V is 0.51. The net moment doesn't change.", "Its elastic constants didn't settle whether the structure is mechanically stable, and these results are for it with its symmetry kept.", "A slope of under 1 eV in the volume is within the method's error, so even its sign is unsure."]}, "run_times": {"this_property": ["r²SCAN+U relaxation in a fixed cell, 5 runs (18 atoms, 192 k-points, spin-polarised): from 18 s (1 step) to 38 s (6 steps) on 16 vCPUs (AMD EPYC), summing to 2.4 min.", "r²SCAN+U single point with band energies, 3 runs (18 atoms, 192 k-points, bands at 35 k-points, spin-polarised): 13 to 22 s each on 16 vCPUs (AMD EPYC), summing to 53 s.", "Together these used 52 vCPU-minutes."]}}